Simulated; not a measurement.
{"formula": "CeYb(PO4)2", "space_group": "C2", "property": "relaxed structure and formation energy", "method": {"name": "r²SCAN+U (U = 1 eV on Ce)", "program": "dft", "known_error": "On oxides and halides of Ce and uranium in our tests, it missed measured formation enthalpies by 0.04 eV per atom on average."}, "notes": ["A learned potential took the relaxation's first steps, and DFT finished it. No distortion of lower symmetry was looked for, except any that an order of spins or orbitals brings, so the crystal may be unstable against one.", "The hull is built from a list of measured and predicted phases of these elements, in the same method. Most of those were relaxed by a learned potential and then loosely by DFT, which in a few left the potential's cell as it was.", "The energies of the metals with a U, and of O₂, F₂ and Cl₂, each have a shift that is fitted to measured formation enthalpies.", "The states at the Fermi level are averaged over about 0.1 eV.", "A label such as O1 counts that element's sites, in the structure's order.", "Our list of phases has no other structure of this formula, so none was compared.", "r²SCAN binds trivalent Yb too weakly, by about 0.6 eV for each Yb atom beyond its usual error, and divalent YbCl₂ by 0.4, in our tests against measurement. It also puts Yb's filled 4f levels too high, which narrows the gap of a compound of divalent Yb or closes it.", "The electrons with a U may settle in several states, and this is the lowest that a search found in this cell. The moment on Ce is the spin alone, without the orbital moment, which opposes the spin and is usually larger.", "r²SCAN+U can choose the wrong magnetic order, or give one to a crystal that really has none."], "caution": "Some of these results are doubtful; see the notes after them.", "structure": {"cell": {"a": 7.494, "b": 5.036, "c": 7.938, "beta": 91.61}, "sites": [["Ce", "2a", 0, 0, 0], ["Yb", "2b", 0, 0.0149, 0.5], ["P", "4c", 0.1098, 0.4483, 0.2595], ["O", "4c", 0.0534, 0.2597, 0.7452], ["O", "4c", 0.0564, 0.7423, 0.2645], ["O", "4c", 0.2173, 0.3637, 0.417], ["O", "4c", 0.2011, 0.3893, 0.0905]], "relaxed_in": "r²SCAN+U (U = 1 eV on Ce)", "before_relaxation": {"source": "a calculated one from the Alexandria database", "space_group": "C2", "cell": {"a": 7.617, "b": 5.094, "c": 7.9, "beta": 90.31}, "sites": [["Ce", "2a", 0, 0, 0], ["Yb", "2b", 0, 0.0077, 0.5], ["P", "4c", 0.116, 0.4421, 0.2528], ["O", "4c", 0.0458, 0.2522, 0.7612], ["O", "4c", 0.0597, 0.7343, 0.2401], ["O", "4c", 0.2103, 0.3765, 0.417], ["O", "4c", 0.2191, 0.3656, 0.087]]}}, "values": {"formation_energy_eV_per_atom": -3.242, "energy_above_hull_meV_per_atom": 34, "band_gap_eV": 0.0, "states_at_fermi_level_per_eV_per_atom": 0.82, "unenhanced_sommerfeld_coefficient_mJ_per_K2_per_mol_of_atoms": 1.93, "density_g_per_cm3": 5.58, "volume_Å3_per_atom": 12.48, "magnetic_order": "ferrimagnetic", "kind_of_order_is_decided_in_this_method": false, "net_moment_μB_per_formula_unit": 0.0, "dimensions_of_bonding": 3, "is_polar": true, "nearest_neighbours_Å": {"P–O": 1.53, "Yb–O": 2.33, "Ce–O": 2.44}, "neighbours": {"Ce": "8 O at 2.44 to 2.56 Å [distorted CeO₈ triangular dodecahedron]", "Yb": "8 O (4 at 2.33, 2 at 2.37 and 2 at 2.50 Å) [YbO₈ triangular dodecahedron]", "P": "4 O (2 at 1.53 and 2 at 1.55 Å)", "O1 and O2": "1 P at 1.53 to 1.55 Å, 1 Yb at 2.33 to 2.37 Å and 1 Ce at 2.45 to 2.49 Å", "O3": "1 P at 1.53 Å and 2 Yb at 2.33 and 2.50 Å", "O4": "1 P at 1.55 Å and 2 Ce at 2.44 and 2.56 Å"}, "shortest_distances_of_other_pairs_Å": {"Ce–Yb": 3.97}, "lowest_mixture_of_other_formulas": [{"formula": "CePO4", "space_group": "P2_1/c", "share_of_atoms": 0.5, "formation_energy_eV_per_atom": -3.373, "structure_is_from": "the Materials Project"}, {"formula": "YbPO4", "space_group": "I4_1/amd", "share_of_atoms": 0.5, "formation_energy_eV_per_atom": -3.178, "structure_is_from": "the Materials Project"}], "energy_above_that_mixture_meV_per_atom": 34}, "notes_on_the_results": {"notes": ["Another order lies about as low in the rougher runs, and the net moment is small, so the kind of order isn't decided.", "Through its 8 O, Ce shares edges with 2 Yb and 2 P, and corners with 4 Ce and 4 P. Through its 8 O, Yb shares edges with 2 Ce and 2 P, and corners with 4 Yb and 4 P. Through its 4 O, P shares edges with 1 Ce and 1 Yb, and corners with 2 Ce and 2 Yb.", "The formation energy is relative to Ce's fitted energy, fcc Yb, black P (measured enthalpies usually start from red P or else from white P, which lies higher) and O₂'s fitted energy.", "Occupations of the f shells' natural orbitals, out of 1 for each spin, with U = 1 eV on Ce: Ce, majority 0.82, 0.04 × 2, 0.02 × 2, 0.01 × 2 and minority 0.03 × 2, 0.02, 0.01 × 4.", "Any gap is under 0.05 eV. Its Fermi level lies less than 0.1 eV above a gap of about 0.8 eV, with 1 electron between them for every 12 atoms, and less than 0.1 eV below a gap of about 1.6 eV, with 1 hole between them for every 12 atoms.", "Its bands and formation energy have no values with spin–orbit coupling, since the further runs for that didn't find the crystal's magnetic state again. In r²SCAN+U their gaps are none with it and 0.05 eV without it, on their own k-mesh.", "The crystal comes out as a metal with its U, which suits insulators: a U favours moments, and an order of charges or orbitals that would open a gap can be missed."]}, "run_times": {"relaxation_and_ground_state": ["The learned potential PET-MAD, first guess at the structure, which DFT may not use (12 atoms): 17 s on 4 vCPUs (AMD EPYC).", "r²SCAN+U single point, 5 runs (12 atoms): from 2.3 min (180 k-points, light settings) to 9.7 min (64 k-points, spin-polarised) on 4 vCPUs (Intel Xeon), summing to 36 min.", "r²SCAN+U single point, 17 runs (spin-polarised): from 67 s (12 atoms, 180 k-points, light settings) to 30 min (24 atoms, 120 k-points, light settings) on 16 vCPUs, summing to 3.2 h.", "r²SCAN+U single point, 2 runs (24 atoms, 360 k-points, spin-polarised): 39 to 42 min each on 32 vCPUs (Intel Xeon).", "r²SCAN+U search for the lowest filling of the orbitals, 2 runs (12 atoms, 18 k-points, spin-polarised, light settings): 5.2 to 6.3 min each on 4 vCPUs (Intel Xeon).", "r²SCAN+U relaxation, with its SCF unconverged, 5 runs (spin-polarised): from 3.1 min (12 atoms, 256 k-points) to 7.3 min (12 atoms, 605 k-points) on 16 vCPUs (Intel Xeon), summing to 28 min.", "r²SCAN+U relaxation, 2 runs (12 atoms, 256 k-points, spin-polarised): 7.8 min (2 steps) and 9.2 min (9 steps) on 16 vCPUs.", "r²SCAN+U relaxation, 3 runs (spin-polarised, 2 steps): from 8.6 min (12 atoms, 605 k-points) to 19 min (24 atoms, 128 k-points) on 32 vCPUs (Intel Xeon), summing to 37 min.", "r²SCAN+U single point, with its SCF unconverged, 7 runs (24 atoms, spin-polarised): from 9.8 min (90 k-points, light settings) to 21 min (120 k-points, light settings) on 16 vCPUs, summing to 1.7 h.", "r²SCAN+U single point with band energies, 5 runs (12 atoms, 605 k-points, spin-polarised): from 11 min (bands at 19 k-points) to 41 min (bands at 393 k-points) on 16 vCPUs (Intel Xeon), summing to 1.7 h.", "r²SCAN+U single point with density of states (12 atoms, 147 k-points, 1,176-point k-mesh for the density of states, spin-polarised): 6.8 min on 16 vCPUs (Intel Xeon).", "r²SCAN+U+SOC single point with density of states (12 atoms, 147 k-points, 1,176-point k-mesh for the density of states): 26 min on 16 vCPUs (Intel Xeon).", "Together these used 193 vCPU-hours."]}}